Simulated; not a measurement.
{"formula": "CaZnBi2", "space_group": "I4/mmm", "property": "optical response and colour of a metal", "method": {"name": "r²SCAN+rVV10", "program": "dft", "known_error": "In our tests on 21 metals, its reflectance near 633 nm missed the measured one by 4 percentage points in the median, but by 19 to 28 in copper, TiN and AuAl₂, and in an earlier test by 38 in VN."}, "notes": ["The spectrum is that of independent particles, without local fields or spin–orbit coupling. The free electrons' damping isn't calculated, but taken as 0.1 eV. The transitions between bands are smeared by 0.1 eV, and their lifetimes, which would smooth peaks and dips, are left out.", "A reflectance is a flat surface's at normal incidence, and the colour is that of its mirror reflection in daylight. They and ε are means over polarisations. The film is free-standing and has that mean ε, and the sunlight is AM1.5G. The sphere is far smaller than the wavelength, and a value for a range is a mean over photon energy. The dip is the lowest clear local minimum from 390 to 750 nm, and its place is only rough.", "The lowest plasmon is taken as the first energy at which ε₁ rises through zero with an ε₂ under 2, or under 5 if that zero is sharp. The strongest peak of energy loss can lie far higher. Over 8 eV ε₁ often grazes zero, so the plasmon can be many eV wide, and another zero could have counted. Its energy hasn't been tested against measurement."], "values": {"unscreened_plasma_energy_of_free_electrons_eV": 4.36, "least_unscreened_plasma_energy_over_polarisations_eV": 1.12, "polarisation_of_plasmon_and_onset": "across c", "lowest_plasmon_eV": 13.56, "interband_onset_eV": null, "reflectance_percent": {"450 nm": 62, "550 nm": 47, "633 nm": 43, "650 nm": 42}, "permittivity_at_633_nm": {"ε1": 13, "ε2": 14}, "dip_in_reflectance": {"wavelength_nm": 740, "reflectance_percent": 36}, "interband_ε2": {"0.5 eV": 26, "0.75 eV": 19, "1 eV": 8.6, "1.25 eV": 5.3, "1.5 eV": 6.9, "2 eV": 14, "3 eV": 22, "5 eV": 7.4}, "colour_CIELAB": {"L*": 74, "a*": 1, "b*": -14, "C*": 14}, "sunlight_absorbed_by_an_opaque_piece_percent": 45, "daylight_through_a_10_nm_film_percent": 23, "width_of_hyperbolic_range_eV": 1.05, "absorption_of_a_small_sphere_in_water_um2_per_um3": {"400 to 700 nm": 8.3, "700 to 1350 nm": 7.7}, "mean_interband_ε2_from_800_to_2500_nm": 12}, "structure": {"cell": {"a": 4.47, "c": 21.702}, "sites": [["Ca", "4e", 0, 0, 0.1191], ["Zn", "4d", 0, 0.5, 0.25], ["Bi", "4c", 0, 0.5, 0], ["Bi", "4e", 0, 0, 0.3322]], "relaxed_in": "r²SCAN+rVV10", "starting_structure": "a calculated one, made by putting other elements into a structure from the Materials Project or the Crystallography Open Database and relaxing it with the learned potential PET-OMat"}, "ground_state": {"method": "r²SCAN+rVV10", "program": "dft", "energy_above_hull_meV_per_atom": 44, "magnetic_order": "none"}, "notes_on_the_results": {"notes": ["The free electrons' plasma energy is 4.36 eV (5.3 across c and 1.1 along c). The plasmon is given for light polarised across c, where the crystal conducts best. That polarisation's ε₁ first rises through zero at 1.57 eV, but with an ε₂ of 7.0 that is too damped to count as a plasmon. The lowest zero that is sharp, or has little loss, is the plasmon at 13.56 eV.", "Up to 8 eV, the mean ε₂ of the transitions between bands has a local peak of 34 at 2.7 eV. For light polarised across c, the ε₂ of the transitions between bands is already over 1 at 0.3 eV, the lowest energy that is looked at, so no onset is given. A clear window, in which it stays under 1 just above the plasmon, is looked for only where the plasmon lies under 5 eV.", "At 633 nm, depending on the polarisation, it reflects 40% across c and 49% along c, a contrast of 9 points.", "Between 0.5 and 5 eV, a small sphere of it in water absorbs with its most prominent peak at 1.49 eV, where its cross-section for each volume is 15 μm² per μm³ and ε is −2.7 + 7.1i for the polarisation that absorbs most. By 5 eV that cross-section has risen further, to 63. The sphere's plasmon needs ε₁ near −3.5 and a small ε₂.", "From 0.31 eV to 1.36 eV the crystal is hyperbolic: ε₁ is negative for one polarisation and positive for another, and in both larger in size than ε₂. The loss matters least at 1.08 eV, where ε is −26 + 9.3i across c and 17 + 5.9i along c. Its lower end is set by the positive ε₁, and just beyond it ε is 12 + 13i along c. Its upper end is set by the negative ε₁, and just beyond it ε is −6.7 + 7.0i across c."]}, "run_times": {"this_property": ["r²SCAN+rVV10 single point with independent-particle optics (8 atoms, 288 k-points, 123 bands, k·p interpolation between the k-points): 2.1 min on 4 vCPUs (Intel Xeon)."]}}